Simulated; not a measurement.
{"formula": "Zr4CoC2", "space_group": "Cmcm", "property": "relaxed structure and formation energy", "method": {"name": "r²SCAN", "program": "dft", "known_error": "On magnetic metals in our tests, it missed measured formation enthalpies by 0.08 eV per atom and volumes by 2% on average. Its competing phases and elements may have used any of our builds. Put on one zero, their energies agreed within 0.13 meV per atom in nine of ten, but about one magnetic run in fifty ended in another state."}, "notes": ["A learned potential took the relaxation's first steps, and DFT finished it. No distortion of lower symmetry was looked for, except any that an order of spins or orbitals brings, so the crystal may be unstable against one.", "The hull is built from a list of measured and predicted phases of these elements, in the same method. Most of those were relaxed by a learned potential and then loosely by DFT, which in a few left the potential's cell as it was.", "In our tests the cohesive energies of 22 transition metals missed by 0.4 eV per atom on average, and a compound carries its elements' errors in proportion.", "The states at the Fermi level are averaged over about 0.1 eV.", "A label such as Zr1 counts that element's sites, in the structure's order.", "Our list of phases has no other structure of this formula, so none was compared.", "r²SCAN puts the magnetic metals Cr, Fe and Co too low in energy beside many of their compounds, so one that has been made can seem unstable, most of all where that element is among its competing phases. In our tests, the formation energies of CoSb, Co₂P, Zr₂Co, HfCo₂, FeGe, FeSi and Cr₃Si lay about 0.1 to 0.2 eV per atom above measured ones, but those of Pt's alloys with Cr or Fe (CrPt₃, FePt, FePt₃ and Fe₃Pt) lay about as far below."], "caution": "Some of these results are doubtful; see the notes after them.", "values": {"formation_energy_eV_per_atom": -0.642, "energy_above_hull_meV_per_atom": 81, "cohesive_energy_eV_per_atom": 6.74, "band_gap_eV": 0.0, "states_at_fermi_level_per_eV_per_atom": 0.41, "unenhanced_sommerfeld_coefficient_mJ_per_K2_per_mol_of_atoms": 0.96, "density_g_per_cm3": 6.76, "volume_Å3_per_atom": 15.72, "magnetic_order": "antiferromagnetic", "kind_of_order_is_decided_in_this_method": true, "net_moment_μB_per_formula_unit": 0.0, "dimensions_of_bonding": 3, "is_polar": false, "nearest_neighbours_Å": {"Zr–C": 2.29, "Zr–Co": 2.54}, "neighbours": {"Zr1": "4 C at 2.35 Å, 2 Co at 3.22 Å and 12 Zr (2 at 3.28, 6 at 3.33 and 4 at 3.47 Å)", "Zr2": "2 C at 2.40 Å, 2 Co at 2.54 Å and 10 Zr (4 at 3.31, 2 at 3.33 and 4 at 3.47 Å)", "Zr3": "3 C (1 at 2.29 and 2 at 2.32 Å), 2 Co at 2.69 Å and 10 Zr at 3.15 to 3.33 Å", "Co": "8 Zr (2 at 2.54, 4 at 2.69 and 2 at 3.22 Å)", "C": "6 Zr at 2.29 to 2.40 Å [CZr₆ octahedron, angles 86 to 94°]"}, "shortest_distances_of_other_pairs_Å": {"Co–Co": 3.33}, "lowest_mixture_of_other_formulas": [{"formula": "Zr3C2", "space_group": "Fddd", "share_of_atoms": 0.714, "formation_energy_eV_per_atom": -0.885, "structure_is_from": "OQMD"}, {"formula": "ZrCo", "space_group": "Pm-3m", "share_of_atoms": 0.286, "formation_energy_eV_per_atom": -0.318, "structure_is_from": "the Materials Project"}], "energy_above_that_mixture_meV_per_atom": 81}, "structure": {"cell": {"a": 3.33, "b": 11.128, "c": 11.88}, "sites": [["Zr", "4a", 0, 0, 0], ["Zr", "4c", 0, 0.4398, 0.25], ["Zr", "8f", 0, 0.27, 0.6111], ["Co", "4c", 0, 0.1118, 0.25], ["C", "8f", 0, 0.3648, 0.0602]], "relaxed_in": "r²SCAN", "before_relaxation": {"source": "a calculated one from the Alexandria database", "space_group": "Cmcm", "cell": {"a": 3.344, "b": 11.117, "c": 11.92}, "sites": [["Zr", "4a", 0, 0, 0], ["Zr", "4c", 0, 0.4406, 0.25], ["Zr", "8f", 0, 0.271, 0.6108], ["Co", "4c", 0, 0.1126, 0.25], ["C", "8f", 0, 0.365, 0.0615]]}}, "notes_on_the_results": {"notes": ["Through its 4 C, Zr1 shares edges with 4 Zr, and corners with 12 Zr (Zr–C–Zr 91 to 177°). Through its 2 C, Zr2 shares corners with 10 Zr (Zr–C–Zr 89 to 173°). Through its 3 C, Zr3 shares edges with 3 Zr, and corners with 9 Zr (Zr–C–Zr 89 to 177°). That count leaves out Co.", "The formation energy is relative to ω-Zr (lower in r²SCAN than its usual form), ferromagnetic fcc Co (lower in r²SCAN than its usual form) and graphite.", "DFT often gives a metal weak moments that the real one lacks, so this one's may not be real."]}, "run_times": {"relaxation_and_ground_state": ["The learned potential PET-OMat, first guess at the structure, which DFT may not use (14 atoms): 8 s on 4 vCPUs (AMD EPYC).", "r²SCAN single point, 2 runs (14 atoms): 20 s (192 k-points, light settings) and 36 s (48 k-points, spin-polarised) on 4 vCPUs (AMD EPYC).", "r²SCAN single point, 14 runs: from 10 s (14 atoms, 192 k-points, spin-polarised, light settings) to 1.7 min (56 atoms, 48 k-points, spin-polarised, light settings) on 16 vCPUs (AMD EPYC), summing to 9.1 min.", "r²SCAN relaxation, 3 runs: from 15 s (14 atoms, 192 k-points, 6 steps) to 91 s (28 atoms, 108 k-points, spin-polarised, 6 steps) on 16 vCPUs (AMD EPYC), summing to 2.3 min.", "r²SCAN single point with band energies (28 atoms, 240 k-points, bands at 129 k-points, spin-polarised): 2.4 min on 16 vCPUs (AMD EPYC).", "Together these used 3.8 vCPU-hours."]}}